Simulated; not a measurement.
{"formula": "Sr2Ag4InAl3", "space_group": "P-4m2", "property": "relaxed structure and formation energy", "method": {"name": "r²SCAN", "program": "dft", "known_error": "On alloys and other crystals with few anions or none in our tests, it missed measured formation enthalpies by 0.05 eV per atom and volumes by 1.5% on average. Its competing phases and elements may have used any of our builds. Put on one zero, their energies agreed within 0.13 meV per atom in nine of ten, but about one magnetic run in fifty ended in another state."}, "notes": ["A learned potential took the relaxation's first steps, and DFT finished it. No distortion of lower symmetry was looked for, except any that an order of spins or orbitals brings, so the crystal may be unstable against one.", "The hull is built from a list of measured and predicted phases of these elements, in the same method. Most of those were relaxed by a learned potential and then loosely by DFT, which in a few left the potential's cell as it was.", "In our tests the cohesive energies of 22 transition metals missed by 0.4 eV per atom on average, and a compound carries its elements' errors in proportion.", "The states at the Fermi level are averaged over about 0.1 eV.", "A label such as Ag1 counts that element's sites, in the structure's order.", "The formation energy is relative to fcc Sr (ferromagnetic in r²SCAN, unlike the real metal; the moments lower that metal by about 8 meV per Sr atom), fcc Ag, tetragonal In and fcc Al.", "Our list of phases has no other structure of this formula, so none was compared."], "structure": {"cell": {"a": 4.541, "c": 11.062}, "sites": [["Sr", "2g", 0, 0.5, 0.2451], ["Ag", "1a", 0, 0, 0], ["Ag", "1b", 0.5, 0.5, 0], ["Ag", "2g", 0, 0.5, 0.6454], ["In", "1c", 0.5, 0.5, 0.5], ["Al", "1d", 0, 0, 0.5], ["Al", "2g", 0, 0.5, 0.8821]], "relaxed_in": "r²SCAN", "before_relaxation": {"source": "a calculated one from the Alexandria database", "space_group": "P-4m2", "cell": {"a": 4.558, "c": 11.237}, "sites": [["Sr", "2g", 0, 0.5, 0.2449], ["Ag", "1a", 0, 0, 0], ["Ag", "1b", 0.5, 0.5, 0], ["Ag", "2g", 0, 0.5, 0.6472], ["In", "1c", 0.5, 0.5, 0.5], ["Al", "1d", 0, 0, 0.5], ["Al", "2g", 0, 0.5, 0.8804]]}}, "values": {"formation_energy_eV_per_atom": -0.269, "energy_above_hull_meV_per_atom": 72, "cohesive_energy_eV_per_atom": 3.09, "band_gap_eV": 0.0, "states_at_fermi_level_per_eV_per_atom": 0.45, "unenhanced_sommerfeld_coefficient_mJ_per_K2_per_mol_of_atoms": 1.07, "density_g_per_cm3": 5.84, "volume_Å3_per_atom": 22.81, "magnetic_order": "none", "dimensions_of_bonding": 3, "is_polar": false, "nearest_neighbours_Å": {"Ag–Al": 2.62, "Ag–In": 2.78, "Sr–Ag": 3.43}, "neighbours": {"Sr": "8 Ag (4 at 3.43 and 4 at 3.54 Å), 6 Al (4 at 3.51 and 2 at 3.62 Å) and 2 In at 3.62 Å", "Ag1 and Ag2": "4 Al at 2.62 Å, 4 Ag at 3.21 Å and 4 Sr at 3.54 Å [distorted cuboctahedron]", "Ag3": "3 Al (1 at 2.62 and 2 at 2.78 Å), 2 In at 2.78 Å and 4 Sr at 3.43 Å", "In": "4 Ag at 2.78 Å, 4 Al at 3.21 Å and 4 Sr at 3.62 Å [distorted cuboctahedron]", "Al1": "4 Ag at 2.78 Å, 4 In at 3.21 Å and 4 Sr at 3.62 Å [distorted cuboctahedron]", "Al2": "5 Ag at 2.62 Å and 4 Sr at 3.51 Å"}, "lowest_mixture_of_other_formulas": [{"formula": "Sr2Ag6Al3", "space_group": "R-3c", "share_of_atoms": 0.55, "formation_energy_eV_per_atom": -0.286, "structure_is_by_analogy": true}, {"formula": "SrAg2Al3", "space_group": "P6/mmm", "share_of_atoms": 0.3, "formation_energy_eV_per_atom": -0.302, "structure_is_from": "Alexandria"}, {"formula": "SrIn2", "space_group": "P6_3/mmc", "share_of_atoms": 0.15, "formation_energy_eV_per_atom": -0.621, "structure_is_from": "the Materials Project"}], "energy_above_that_mixture_meV_per_atom": 72}, "notes_on_the_results": {"notes": ["No lower state came from starting with parallel or opposed spins."]}, "run_times": {"relaxation_and_ground_state": ["The learned potential PET-MAD, first guess at the structure, which DFT may not use (10 atoms): 12 s on 4 vCPUs (AMD EPYC).", "r²SCAN single point, 8 runs (10 atoms): from 11 s (144 k-points, light settings) to 30 s (144 k-points, spin-polarised, light settings) on 4 vCPUs, summing to 2.8 min.", "r²SCAN single point, 3 runs (20 atoms, 72 k-points, spin-polarised, light settings): 15 to 31 s each on 16 vCPUs (AMD EPYC), summing to 62 s.", "r²SCAN relaxation (10 atoms, 192 k-points, 5 steps): 12 s on 16 vCPUs (AMD EPYC).", "r²SCAN single point with band energies (10 atoms, 196 k-points, bands at 121 k-points): 14 s on 16 vCPUs (AMD EPYC).", "Together these used 36 vCPU-minutes."]}}